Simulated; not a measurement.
{"material": "amorphous Zr₀.₉Dy₀.₁O₁.₉₅ on GaN", "family": "amorphous insulators on GaN and silicon carbide", "design": {"channel": "GaN", "host": "Zr", "guest": "Dy", "share": 0.1, "nitrogen": 0}, "what": "one cell of amorphous Zr₀.₉Dy₀.₁O₁.₉₅", "formula": "Dy4Zr31O68", "method": "Quenched from the melt with the learned potential PET-MAD, which also gave the vibrations, and relaxed with its cell in r²SCAN (our DFT code). The gap with vibrations is from one snapshot, so its difference from the gap at rest is noisy. A gap is at Γ. It passes over one filled level for every 20 anions, and up to as many empty ones that are spread over fewer than ten atoms. The optical permittivity is from r²SCAN in VASP.", "check_against_measurements": {"summary": "Barriers for holes were compared with 18 photoemission values from three groups, mostly of simple oxides on GaN. A change of insulator within one group's values was 0.63 eV off, against 1.03 eV for predicting no change, but among the metal oxides alone it was hardly better than predicting no change. Barriers for electrons failed the same check (1.6 eV off, no better than no change), and oxynitrides, the interface's own dipole and the other properties are unchecked.", "properties": {"barrier for holes": {"bar": "missed, with an error in a change of 0.63 eV, where 0.5 was allowed and predicting no change gives 1.03", "least_change_taken_as_resolved": "0.65 eV"}}, "failed": {"barrier for electrons": "an error in a change of 1.63 eV, against a bar of 0.50 and 1.60 for predicting no change"}}, "known_limit": "Against 12 measured cases on GaN and SiC, ten of this method's conduction edges were within about 0.8 eV, as often high as low. MgO's was about 3 eV too low, and that of an oxide of Al and Ti 1.5 eV too high. So a change in the barrier for electrons between insulators was no better than predicting none. Where our DFT code holds a lanthanide's 4f shell in the core, it uses pslibrary's PAW files with an added f projector. That projector was set by agreement with VASP, so a repeat in VASP isn't wholly independent.", "caveats": ["The learned potential treated Dy as Y. DFT has Dy with its 4f shell in the core, so the edges leave out any 4f levels.", "By our own rule, a cell is partly crystallised if its cations' strongest Bragg peak is over half a perfect crystal's. Glassy ones have 0.15 to 0.4 of it, and some lie between.", "The hybrid's gaps of these glasses can miss those of real films by about 2 eV either way. Silica's is 9.9 eV against a measured 8.9 (Afanas'ev and Stesmans, 2000), and MgO's barriers on GaN are 2.3 eV for holes and 0.1 for electrons, against a measured 1.2 and 2.8 (Supardan and colleagues, 2019)."], "quench_ps": 13.8, "partly_crystallised": false, "density_g_cm3": 5.773, "optical_permittivity_zz": 4.611, "gap_ev": {"r2scan": 4.114, "hse06": 5.17, "dielectric_dependent_pbe0": 5.626, "dielectric_dependent_pbe0_with_vibrations": 5.148}, "cations": {"Dy": {"anions_around": 7.75, "median_bond_angstrom": 2.346}, "Zr": {"anions_around": 6.742, "median_bond_angstrom": 2.146}}, "largest_force_left_ev_angstrom": 0.054, "structure_from_learned_potential": {"lattice_angstrom": [[10.97, 0.0, 0.0], [0.0, 10.97, 0.0], [0.0, 0.0, 10.97]], "sites_fractional": [["O", 0.8444, 0.1561, 0.8045], ["O", 0.9674, 0.5679, 0.4183], ["O", 0.8898, 0.8625, 0.1153], ["O", 0.8838, 0.0072, 0.5998], ["Zr", 0.1626, 0.5845, 0.4837], ["Zr", 0.513, 0.6834, 0.0515], ["O", 0.1627, 0.5557, 0.2828], ["Zr", 0.389, 0.5788, 0.7566], ["O", 0.6407, 0.3275, 0.0847], ["O", 0.383, 0.6639, 0.1898], ["Zr", 0.1558, 0.3579, 0.712], ["O", 0.838, 0.557, 0.2334], ["Zr", 0.7338, 0.9673, 0.7234], ["O", 0.3957, 0.4151, 0.8412], ["O", 0.8458, 0.726, 0.5645], ["Zr", 0.9951, 0.9235, 0.2502], ["Zr", 0.7103, 0.8941, 0.1864], ["Zr", 0.6656, 0.6712, 0.6275], ["O", 0.1052, 0.975, 0.6935], ["Zr", 0.2771, 0.2819, 0.9782], ["O", 0.4243, 0.0571, 0.4427], ["Zr", 0.952, 0.7848, 0.9432], ["O", 0.7978, 0.114, 0.3649], ["Dy", 0.6219, 0.3977, 0.5205], ["O", 0.9579, 0.0998, 0.1936], ["O", 0.2389, 0.1321, 0.0815], ["O", 0.3965, 0.8587, 0.3393], ["O", 0.3231, 0.6617, 0.4307], ["O", 0.8443, 0.8619, 0.3442], ["O", 0.3829, 0.7581, 0.6861], ["Zr", 0.8175, 0.6772, 0.3737], ["O", 0.3288, 0.9686, 0.8875], ["O", 0.441, 0.2059, 0.9158], ["Zr", 0.6183, 0.1037, 0.4344], ["O", 0.5349, 0.5412, 0.6559], ["O", 0.371, 0.6579, 0.9379], ["O", 0.8864, 0.3449, 0.1304], ["O", 0.5897, 0.9981, 0.2869], ["O", 0.2506, 0.1758, 0.3453], ["O", 0.79, 0.2713, 0.5663], ["Zr", 0.5083, 0.3582, 0.2185], ["Zr", 0.4284, 0.8813, 0.5257], ["Zr", 0.2562, 0.8725, 0.751], ["Dy", 0.2252, 0.5692, 0.0675], ["O", 0.8042, 0.4083, 0.9212], ["O", 0.1298, 0.3411, 0.1209], ["O", 0.5546, 0.7487, 0.4991], ["Zr", 0.8045, 0.3263, 0.7483], ["O", 0.6025, 0.8454, 0.0404], ["Zr", 0.7575, 0.5218, 0.0677], ["Zr", 0.2454, 0.7713, 0.2874], ["O", 0.3813, 0.0112, 0.6651], ["O", 0.184, 0.9648, 0.2325], ["O", 0.9571, 0.6543, 0.8154], ["O", 0.9763, 0.4058, 0.7736], ["O", 0.8057, 0.6757, 0.0028], ["O", 0.7119, 0.0716, 0.0935], ["O", 0.4756, 0.455, 0.3767], ["Zr", 0.5072, 0.6369, 0.3474], ["Zr", 0.9291, 0.1719, 0.4911], ["O", 0.6194, 0.3085, 0.7656], ["O", 0.5987, 0.0538, 0.8122], ["O", 0.6483, 0.2815, 0.3277], ["Dy", 0.2316, 0.104, 0.5386], ["O", 0.0157, 0.5392, 0.0655], ["O", 0.0456, 0.0307, 0.4276], ["O", 0.0744, 0.7884, 0.3727], ["O", 0.3878, 0.9311, 0.1127], ["Zr", 0.999, 0.465, 0.2572], ["Zr", 0.3754, 0.0437, 0.263], ["O", 0.6798, 0.5754, 0.4402], ["O", 0.533, 0.2253, 0.5589], ["O", 0.4647, 0.1789, 0.1797], ["O", 0.2968, 0.2375, 0.6862], ["O", 0.0879, 0.7065, 0.6022], ["O", 0.773, 0.5051, 0.6582], ["Zr", 0.218, 0.9277, 0.0288], ["O", 0.8828, 0.9105, 0.8313], ["O", 0.5956, 0.5536, 0.9411], ["Zr", 0.7786, 0.2035, 0.1952], ["O", 0.0681, 0.4514, 0.5756], ["Zr", 0.9463, 0.5793, 0.6587], ["O", 0.1588, 0.764, 0.1186], ["O", 0.1768, 0.4397, 0.9035], ["O", 0.0625, 0.21, 0.6202], ["O", 0.0508, 0.9914, 0.9765], ["O", 0.6674, 0.8008, 0.7474], ["Zr", 0.5539, 0.3752, 0.921], ["Zr", 0.9978, 0.3872, 0.9674], ["Zr", 0.0051, 0.0703, 0.8194], ["Zr", 0.1181, 0.1873, 0.2238], ["O", 0.2346, 0.8949, 0.5324], ["Dy", 0.5227, 0.0368, 0.0022], ["O", 0.1499, 0.8002, 0.884], ["O", 0.6231, 0.9809, 0.5682], ["O", 0.1025, 0.2277, 0.8808], ["O", 0.2626, 0.5129, 0.647], ["O", 0.6505, 0.7388, 0.2633], ["Zr", 0.0231, 0.8788, 0.5424], ["O", 0.0062, 0.2947, 0.3495], ["Zr", 0.4712, 0.1642, 0.7205], ["O", 0.3757, 0.4017, 0.0832], ["O", 0.5828, 0.5412, 0.173]]}, "structure_after_r2scan": {"lattice_angstrom": [[10.923, -0.226, 0.009], [-0.226, 10.841, -0.017], [0.009, -0.017, 11.095]], "sites_fractional": [["O", 0.8415, 0.1559, 0.8006], ["O", 0.9724, 0.5483, 0.4264], ["O", 0.8867, 0.8791, 0.1031], ["O", 0.8989, 0.0069, 0.6156], ["Zr", 0.1705, 0.5629, 0.4916], ["Zr", 0.5184, 0.6884, 0.058], ["O", 0.1621, 0.5695, 0.2917], ["Zr", 0.4017, 0.576, 0.7567], ["O", 0.6438, 0.3284, 0.0894], ["O", 0.3665, 0.6662, 0.178], ["Zr", 0.1599, 0.3505, 0.7188], ["O", 0.8516, 0.5628, 0.2322], ["Zr", 0.7301, 0.9721, 0.7323], ["O", 0.3903, 0.4127, 0.8416], ["O", 0.8626, 0.7327, 0.5619], ["Zr", 0.9906, 0.9205, 0.2454], ["Zr", 0.7058, 0.9008, 0.1761], ["Zr", 0.6737, 0.6783, 0.6135], ["O", 0.1185, 0.9489, 0.6918], ["Zr", 0.273, 0.2942, 0.9824], ["O", 0.4303, 0.0452, 0.4514], ["Zr", 0.9482, 0.7907, 0.9415], ["O", 0.8029, 0.1188, 0.3697], ["Dy", 0.6275, 0.4027, 0.5122], ["O", 0.962, 0.1012, 0.1961], ["O", 0.2305, 0.1365, 0.0787], ["O", 0.3986, 0.8485, 0.334], ["O", 0.3253, 0.6646, 0.4394], ["O", 0.8252, 0.855, 0.3235], ["O", 0.3647, 0.7512, 0.6824], ["Zr", 0.8477, 0.6748, 0.3758], ["O", 0.3346, 0.9652, 0.9001], ["O", 0.4305, 0.2043, 0.9146], ["Zr", 0.6224, 0.1055, 0.4433], ["O", 0.5425, 0.5447, 0.6497], ["O", 0.382, 0.6687, 0.9252], ["O", 0.886, 0.3463, 0.1344], ["O", 0.5937, 0.0089, 0.2861], ["O", 0.2636, 0.1799, 0.3524], ["O", 0.7909, 0.2671, 0.5695], ["Zr", 0.5102, 0.3604, 0.2239], ["Zr", 0.4068, 0.8622, 0.5239], ["Zr", 0.259, 0.8605, 0.7771], ["Dy", 0.2129, 0.6149, 0.0369], ["O", 0.8052, 0.4087, 0.9241], ["O", 0.1302, 0.3435, 0.127], ["O", 0.5525, 0.7541, 0.4959], ["Zr", 0.7967, 0.3256, 0.751], ["O", 0.6014, 0.855, 0.0238], ["Zr", 0.7611, 0.5196, 0.072], ["Zr", 0.2324, 0.7683, 0.3003], ["O", 0.3696, 0.996, 0.6632], ["O", 0.1838, 0.9772, 0.2407], ["O", 0.9498, 0.6653, 0.806], ["O", 0.9748, 0.4083, 0.776], ["O", 0.8038, 0.6792, 0.0076], ["O", 0.7127, 0.078, 0.0908], ["O", 0.4744, 0.4574, 0.3788], ["Zr", 0.5029, 0.6455, 0.3423], ["Zr", 0.933, 0.1746, 0.494], ["O", 0.6139, 0.3072, 0.7757], ["O", 0.588, 0.051, 0.8133], ["O", 0.6513, 0.287, 0.3333], ["Dy", 0.2345, 0.0957, 0.5359], ["O", 0.0141, 0.5413, 0.0608], ["O", 0.0401, 0.0303, 0.4301], ["O", 0.0397, 0.7823, 0.3695], ["O", 0.3862, 0.9353, 0.1183], ["Zr", 0.0078, 0.4624, 0.2541], ["Zr", 0.3851, 0.0402, 0.2723], ["O", 0.6871, 0.5915, 0.429], ["O", 0.5349, 0.2267, 0.5642], ["O", 0.4652, 0.1785, 0.1804], ["O", 0.2977, 0.2308, 0.6827], ["O", 0.098, 0.692, 0.595], ["O", 0.7748, 0.5034, 0.6479], ["Zr", 0.2145, 0.9431, 0.0431], ["O", 0.8777, 0.9137, 0.8318], ["O", 0.5948, 0.5515, 0.9494], ["Zr", 0.7768, 0.2051, 0.2011], ["O", 0.0694, 0.4298, 0.5807], ["Zr", 0.9519, 0.5721, 0.6601], ["O", 0.1302, 0.7846, 0.1376], ["O", 0.1753, 0.4479, 0.9076], ["O", 0.0662, 0.1921, 0.6339], ["O", 0.0664, 0.9828, 0.9425], ["O", 0.6632, 0.798, 0.7403], ["Zr", 0.5479, 0.3728, 0.9326], ["Zr", 0.9964, 0.3851, 0.9675], ["Zr", 0.005, 0.0695, 0.7928], ["Zr", 0.1265, 0.1861, 0.2332], ["O", 0.2214, 0.8861, 0.4872], ["Dy", 0.5174, 0.043, 0.0047], ["O", 0.1563, 0.7705, 0.9109], ["O", 0.6479, 0.9883, 0.5711], ["O", 0.1, 0.231, 0.8765], ["O", 0.2693, 0.5038, 0.6502], ["O", 0.6068, 0.753, 0.2292], ["Zr", 0.0234, 0.871, 0.543], ["O", 0.0164, 0.2954, 0.3533], ["Zr", 0.4668, 0.1612, 0.7229], ["O", 0.3939, 0.3967, 0.0784], ["O", 0.5867, 0.5393, 0.18]]}, "run_times": ["r²SCAN and HSE06 on the channel's crystal in our DFT code (4 atoms): 11 s on 16 vCPUs (Intel Xeon).", "melt, quench and vibrations of the glass with PET-MAD, 6 runs (103 atoms): 957 to 1,817 s each on 4 vCPUs (AMD EPYC, Intel Xeon).", "r²SCAN relaxation of the glass in our DFT code, 6 runs (103 atoms): 109 to 394 s each on 16 vCPUs (AMD EPYC, Intel Xeon).", "levels of the glass in our DFT code, once with HSE06 and twice with dielectric-dependent PBE0, 6 runs (103 atoms): 258 to 409 s each on 16 vCPUs (AMD EPYC, Intel Xeon).", "melt and quench of the insulator on the channel with PET-MAD, 10 runs (283 atoms): 874 to 2,782 s each on 16 vCPUs (AMD EPYC, Intel Xeon).", "r²SCAN relaxation of the stack in our DFT code, 10 runs (373 atoms): 318 to 993 s each on 16 vCPUs (AMD EPYC, Intel Xeon)."]}